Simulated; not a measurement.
{"formula": "SnGe3Te4", "space_group": "R3m", "property": "refractive index and optical absorption", "method": {"name": "r²SCAN with spin–orbit coupling, by independent particles, with the shift that would give HSE06's gap without the coupling, and without excitons, local fields or phonons", "program": "dft"}, "notes": ["Optical spectrum by independent particles, in the DFT code with r²SCAN and spin–orbit coupling, on the structure that r²SCAN+rVV10 relaxed, without excitons, local fields or phonons. Each transition is smeared by 0.1 eV, which limits how well an onset is placed.", "The remaining notes are on the crystal's structure and ground state.", "The ground state's two gaps alone don't show whether spin–orbit coupling has inverted the bands."], "caution": "Some of these results are doubtful; see the notes after them.", "structure": {"cell": {"a": 8.494, "c": 11.069}, "sites": [["Sn", "3a", 0, 0, 0], ["Ge", "9b", 0.1666, 0.8334, 0.315], ["Te", "3a", 0, 0, 0.5189], ["Te", "9b", 0.1694, 0.8306, 0.8517]], "relaxed_in": "r²SCAN+rVV10", "starting_structure": "an ordered model of a disordered alloy, made by putting other elements into a structure from the Materials Project or the Crystallography Open Database and relaxing it with the learned potential PET-OMat"}, "values": {"refractive_index_at_589_nm": null, "onset_of_direct_absorption_at_1_per_μm_eV": null}, "ground_state": {"method": "r²SCAN+rVV10", "program": "dft", "energy_above_hull_meV_per_atom": 38, "magnetic_order": "none"}, "notes_on_the_results": {"notes": ["Since the unshifted direct gap with the coupling is so narrow, none of the figures in these notes is given as a value.", "Every transition is moved up by 0.12 eV, which without the coupling would make the least direct gap 0.22 eV, as in HSE06. The coupling leaves r²SCAN's least direct gap as it is. It leaves r²SCAN's band gap as it is, so the band gap is taken as the 0.22 eV in HSE06.", "Averaged over polarisations, absorption reaches 1 per μm (10⁴ cm⁻¹) at 0.52 eV, which is 0.30 eV above the band gap of 0.22 eV, and 10 per μm at 0.94 eV. At 589 nm (2.10 eV) it is 99 per μm.", "Some polarisation reaches 1 per μm at 0.47 eV, and at 0.56 eV all of them do, a spread of 0.09 eV. By axis, it is first reached at 0.56 eV across c and 0.47 eV along c.", "Up to 7 eV, the mean ε₂ has peaks of 48 at 2.0 eV and 5.6 at 5.9 eV.", "With the ions held, the mean permittivity is 35.76 in the static limit, for a long-wave index of 5.98 and a birefringence of 0.439. At 589 nm the mean refractive index is 5.01 (4.85 across c and 5.39 along c), with a birefringence of 0.540. That photon's energy lies above the direct gap, so the index there is the real part of a complex one, and can change fast with the wavelength. The mean index doesn't rise from 656 nm to 486, where it is 5.90 and 3.41, so it has no Abbe number.", "Sunlight (AM1.5G) offers 69.0 mA/cm² above the band gap of 0.22 eV, of which a film 500 nm thick on a mirror, with no reflection at its front, absorbs 65.6. With only the radiative loss of a perfect absorber with that gap, the film's efficiency would be 1.9%.", "Without the coupling, by the same functional and shift, absorption would reach 1 per μm at 0.57 eV, which is 0.35 eV above its band gap of 0.22 eV; the spread between polarisations would be 0.14 eV; at 589 nm the absorption would be 101 per μm and the index 4.97; the film's efficiency would be 1.9%.", "The shift exceeds the unshifted direct gap with the coupling, so the strength of the absorption near the edge is uncertain. The coupling could be strong enough here to have inverted the bands, which this crystal's symmetry wouldn't show. If it has, this isn't an ordinary insulator's spectrum. With the coupling the unshifted direct gap is under 0.15 eV. In this sum one k-point at so narrow a gap stands for its whole cell of the mesh, or is missed, so the absorption near the edge and the permittivity can be out several times over.", "The remaining notes are on the crystal's structure and ground state.", "In r²SCAN+rVV10, a gap as narrow as this crystal's is often half the real one, or less."], "on_the_method": {"known_error": "Our tests don't cover a spectrum that fails its checks."}}, "run_times": {"this_property": ["r²SCAN single point, 2 runs (8 atoms): 8 s (196 k-points) and 11 s (50 k-points) on 4 vCPUs.", "r²SCAN single point with band energies, 2 runs (8 atoms, 108 k-points): 21 s (bands at 28 k-points) and 23 s (bands at 69 k-points) on 4 vCPUs (Intel Xeon).", "HSE06 single point with band energies, 3 runs (8 atoms, 80 k-points, bands at 3 k-points): 27 to 38 s each on 16 vCPUs (AMD EPYC), summing to 97 s.", "r²SCAN+SOC single point with band energies (8 atoms, 80 k-points, with a search for the band edges over many further k-points): 4 s on one H100 GPU.", "r²SCAN+SOC ground state and band symmetries (8 atoms, 4×4×4 k-mesh): 18 s on 16 vCPUs (AMD EPYC).", "r²SCAN+SOC single point with independent-particle optics (8 atoms, 6×6×6 k-mesh, 18×18×18 k-mesh for the optics, 84 empty bands): 14 min on 32 vCPUs (AMD EPYC).", "r²SCAN single point with independent-particle optics (8 atoms, 6×6×6 k-mesh, 18×18×18 k-mesh for the optics, 42 empty bands): 3.4 min on 16 vCPUs (AMD EPYC).", "r²SCAN single point with independent-particle optics (8 atoms, 175 k-points, 42 empty bands): 8.9 min on 4 vCPUs (Intel Xeon).", "Together these used 9.8 vCPU-hours and 4 s of an H100."]}}